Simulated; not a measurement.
{"film": "amorphous In–Ga–Zn oxide (In:Ga:Zn = 2:1:2)", "defect": "one added H", "method": "Plane-wave PAW DFT in VASP 6.6.1, with the potentials In_d, Ga_d_GW, Zn, O and H, at 450 eV, in a periodic amorphous cell of about 72 metal atoms, made self-consistent at the one k-point (¼, ¼, ¼). Each run begins with a rough one in PBEsol, which in a charged cell gives a BRMIX warning, as it starts from neutral atoms. Every run is a single point at a structure that r²SCAN relaxed in our DFT code, in a cell that a learned potential had quenched. A defect's structure is a minimum from a search about one site. It needn't be the lowest there, nor its charge the stable one. The cell has one defect for about 100 O, and a uniform background cancels any charge. Its O are matched to the perfect film's by the least movement, which also names any vacant site, and a distance from the defect is from the nearest of that site and its H. The O K edge is the absorption of X-rays by one O's 1s electron, in the dipole approximation, as the mean of three polarisations. The cell is made self-consistent, without spin, with a whole 1s electron or half of one taken from that O and from the cell, in the meta-GGA r²SCAN or LAK. With that density held, the empty levels are found at four special k-points. A line's energy is its level, plus the cost in total energy of the whole hole in the same functional, plus one constant for each method, which puts crystalline ZnO's highest peak at 537.6 eV, the median of seven published spectra, which span 1.1 eV. Lines are Gaussians, 1 eV wide at half height, and there are no vibrations or excitations of a second electron. Everything is for 528 to 548 eV. The edge is where the cross-section first reaches 0.25 Mb, the mean energy is weighted by it, and a peak is a maximum that stands out by 3% of the highest. An initial-state shift is the depth of r²SCAN's 1s level with no hole, less the mean in the perfect cell. For that, the levels of the half of the atoms that lie furthest from the defect are aligned with the perfect cell's. The O is the hydroxyl's, or at a vacancy the one within 4 Å whose level the vacancy changes most, up or down. It's compared with the O at the same site of the perfect film. A film's spectrum would be the mean over all its O. The initial-state shifts aren't corrected for the charged defect's periodic images or background. In, Ga and Zn count as bonded to O within 2.65, 2.35 and 2.5 Å, and to H within 2.45, 2.2 and 2.25, and H to O within 1.3.", "film's_making": "The film is modelled by 7 cubic, periodic and stoichiometric cells of 161 atoms, with no surface and no hydrogen of their own. A learned potential cooled each from a melt, at 10 K/ps from 1,900 to 700 K, at no pressure. 1 more of this film's cells was dropped for beginning to crystallise. r²SCAN relaxed the cells to zero pressure, though a cube keeps a shear stress of about 1 GPa, and aged them: it put a vacancy (neutral, and +2) or a proton at each O, or a hydride beside each metal atom, relaxed, undid that and relaxed again, and kept any form that was over 0.04 eV lower with no O–O or metal–metal bond. A wider search can still find lower ones. A sputtered or ALD film isn't made so, and its structure may differ.", "known_errors": "At three sites in r²SCAN with a whole hole, a 3×3×3 mesh in place of the four k-points changed the cross-section by 1% on average, and moved the edge and peaks by at most 0.1 eV, though a faint peak can come or go. No larger cell was tried, and no second code has repeated a spectrum.", "lab_check": "Six measured peaks of crystalline β-Ga₂O₃, In₂O₃ and Mg(OH)₂ were compared with our nearest ones. On the scale that we had fixed beforehand, from the highest peaks of ZnO and MgO, r²SCAN's with a whole hole were 1.0 eV off on average, or 30% of the peaks' spacing, which misses our bar of 15%. That matched different peaks of MgO, so after seeing the spectra we set the scale here on ZnO alone. On it the miss is 0.5 eV (15%) with a whole hole in either functional, which is no fresh test. Half a hole does as well on the oxides, but gives no separate first peak in the hydroxide. The heights weren't checked, and we found no measured spectrum of a film like these or of a defect.", "series": "O K edges: added H atoms in amorphous In–Ga–Zn oxide (In:Ga:Zn = 2:1:2)", "cell": {"name": "cell 3, site 140", "atoms_with_no_defect": "In28 Ga14 Zn28 O91", "side_Å": 12.62, "film's_density_g/cm³": 6.03}, "charge": "+1", "hydrogen_is": "a hydroxyl", "atoms_within_4_Å_of_the_defect_or_described_below,_by_their_numbers_in_this_cell,_xyz_in_Å": "H 161: 0.00 0.00 0.00; O 92: -0.26 0.01 0.94; O 153: 0.61 0.69 -1.39; Zn 46: -1.67 1.30 1.24; Zn 47: 1.17 2.19 -0.08; Zn 61: 2.24 -0.51 -1.00; In 11: -0.38 -1.82 1.87; In 7: -1.66 0.21 -2.12; O 83: 1.55 -2.28 -0.52; O 88: -2.91 0.73 -0.34; O 93: -0.36 2.83 1.10; O 140: 2.10 1.78 1.64; O 135: -1.47 -1.96 -2.08; O 102: -2.34 -2.12 1.02; Zn 58: 2.58 -0.02 2.18; O 77: 1.38 -1.33 2.94; Zn 42: 1.56 1.68 -2.84; O 89: 3.61 -0.39 0.54; O 113: -0.60 1.01 3.60; In 22: 0.64 -3.10 -2.20; O 144: -2.02 2.32 -2.44", "about_this_form": ["This form is a minimum in r²SCAN, but not in HSE06. Relaxing it in HSE06 in our DFT code led to another structure, with a move of 0.5 Å. All values here, HSE06's included, are at r²SCAN's structure."], "O": "atom 92", "is": "a hydroxyl's O", "neighbours_(and_how_many_O_each_metal_has)": "Zn at 1.94 Å (4 O), In at 2.06 Å (5 O); H at 0.979 Å", "from_the_defect_Å": 0.98, "in_the_perfect_film": "Zn at 1.91 Å (4 O), Zn at 2.08 Å (4 O), In at 2.09 Å (5 O), In at 2.22 Å (5 O)", "moved_from_there_Å": 0.4, "initial-state_shift_in_r²SCAN_eV": 0.11, "of_which_the_change_from_the_perfect_film_eV": 0.15, "absorption_in_the_perfect_film": {"cross-section_in_Mb_at_every_0.5_eV_from_528_eV": {"r²SCAN, whole hole": "0.00 0.00 0.00 0.00 0.00 0.01 0.04 0.14 0.33 0.57 0.72 0.80 0.97 0.97 0.79 0.69 0.70 0.72 0.78 0.87 0.78 0.61 0.49 0.43 0.42 0.43 0.49 0.54 0.55 0.56 0.53 0.45 0.43 0.43 0.41 0.39 0.39 0.39 0.37 0.35 0.35", "r²SCAN, half a hole": "0.00 0.00 0.00 0.00 0.01 0.04 0.10 0.20 0.35 0.54 0.68 0.80 0.95 1.00 0.87 0.81 0.82 0.84 0.97 1.04 0.94 0.77 0.61 0.52 0.50 0.55 0.63 0.64 0.66 0.66 0.57 0.54 0.55 0.52 0.50 0.50 0.48 0.44 0.41 0.40 0.43", "LAK, whole hole": "0.00 0.00 0.00 0.00 0.00 0.01 0.05 0.16 0.35 0.59 0.70 0.80 0.97 0.93 0.75 0.67 0.67 0.69 0.76 0.82 0.73 0.57 0.46 0.42 0.41 0.42 0.47 0.52 0.53 0.54 0.52 0.45 0.42 0.41 0.38 0.37 0.39 0.39 0.37 0.34 0.34"}, "peaks_in_eV_(and_Mb)": {"r²SCAN, whole hole": "534.2 (1.00), 537.5 (0.87), 542.5 (0.56)", "r²SCAN, half a hole": "534.3 (1.01), 537.4 (1.05), 542.2 (0.67)", "LAK, whole hole": "534.2 (0.99), 537.5 (0.82), 542.6 (0.54)"}, "edge_eV": {"r²SCAN, whole hole": 531.82, "r²SCAN, half a hole": 531.7, "LAK, whole hole": 531.75}, "mean_energy_eV": {"r²SCAN, whole hole": 538.74, "r²SCAN, half a hole": 538.94, "LAK, whole hole": 538.71}}, "absorption_with_the_defect": {"cross-section_in_Mb_at_every_0.5_eV_from_528_eV": {"r²SCAN, whole hole": "0.00 0.00 0.00 0.00 0.00 0.00 0.00 0.01 0.05 0.12 0.24 0.40 0.48 0.50 0.57 0.63 0.74 0.92 1.08 0.99 0.82 0.78 0.82 0.93 0.99 0.90 0.73 0.60 0.58 0.64 0.69 0.66 0.63 0.55 0.41 0.33 0.30 0.31 0.35 0.39 0.41", "r²SCAN, half a hole": "0.00 0.00 0.00 0.00 0.00 0.00 0.01 0.03 0.08 0.14 0.24 0.35 0.45 0.50 0.51 0.55 0.65 0.71 0.78 0.82 0.79 0.74 0.73 0.85 1.03 1.10 0.99 0.85 0.79 0.84 0.89 0.94 0.96 0.78 0.57 0.44 0.41 0.42 0.43 0.45 0.47", "LAK, whole hole": "0.00 0.00 0.00 0.00 0.00 0.00 0.00 0.01 0.04 0.11 0.23 0.39 0.47 0.48 0.55 0.63 0.73 0.92 1.09 1.02 0.80 0.74 0.78 0.90 0.97 0.90 0.72 0.59 0.55 0.60 0.67 0.66 0.62 0.57 0.44 0.34 0.30 0.30 0.34 0.38 0.41"}, "peaks_in_eV_(and_Mb)": {"r²SCAN, whole hole": "537.1 (1.08), 539.9 (0.99), 543.0 (0.69)", "r²SCAN, half a hole": "537.4 (0.82), 540.4 (1.10), 543.8 (0.97)", "LAK, whole hole": "537.1 (1.11), 540.0 (0.97), 543.2 (0.68)"}, "edge_eV": {"r²SCAN, whole hole": 533.02, "r²SCAN, half a hole": 533.06, "LAK, whole hole": 533.07}, "mean_energy_eV": {"r²SCAN, whole hole": 539.8, "r²SCAN, half a hole": 540.42, "LAK, whole hole": 539.81}}, "change_from_the_perfect_film_eV": {"edge": {"r²SCAN, whole hole": 1.2, "r²SCAN, half a hole": 1.36, "LAK, whole hole": 1.31}, "mean energy": {"r²SCAN, whole hole": 1.05, "r²SCAN, half a hole": 1.49, "LAK, whole hole": 1.1}}, "run_times": ["r²SCAN ground state, with core levels and field gradients, in VASP, 2 runs (161 to 162 atoms): 564 to 870 s each on 16 vCPUs (AMD EPYC).", "r²SCAN single point with a core hole, and its absorption at that density, in VASP, 2 runs (161 to 162 atoms): 1,573 to 2,127 s each on 16 vCPUs (Intel Xeon).", "r²SCAN single point with half a core hole, and its absorption at that density, in VASP, 2 runs (161 to 162 atoms): 1,275 to 2,121 s each on 16 vCPUs (AMD EPYC, Intel Xeon).", "LAK single point with a core hole, and its absorption at that density, in VASP, 2 runs (161 to 162 atoms): 2,153 to 2,326 s each on 16 vCPUs (AMD EPYC).", "LAK ground state, with core levels and field gradients, in VASP, 2 runs (161 to 162 atoms): 858 to 985 s each on 16 vCPUs (AMD EPYC)."]}